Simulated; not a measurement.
{"formula": "Mg3ZnSe4", "space_group": "P-43m", "property": "point defect", "of": {"defect": "Zn vacancy"}, "method": {"name": "r²SCAN+rVV10 supercell at one k-point, searched from several starting structures in PBEsol, corrected for its size, and set against HSE06's band edges", "program": "VASP 6.6.1, with our DFT code for the band edges and the permittivity, and pydefect 0.10.1 for the correction", "known_error": "This sort of defect wasn't checked systematically, but donors' levels deeper than 0.1 eV were 0.4 eV from measured ones on average, and anion vacancies' 0.6 eV, and localised holes were up to 0.8 eV too deep; formation energies were 0.5 eV off for Schottky and Frenkel pairs, nearly all in halides, and a like calculation of neutral oxygen vacancies was 0.8 eV off."}, "notes": ["Charges from +4 to −2 were calculated, in a supercell of 48 atoms whose images lie 10.1 Å apart. There, at one mean-value k-point, away from Γ, VASP relaxed 38 defect structures with PBEsol, and then, with r²SCAN+rVV10, the best at each charge that the defect held. A relaxation stops, often at its first step in the second functional, once it is predicted to gain under 4 meV more in the first or 8 meV in the second, and that gain is counted. One that runs out of steps may have up to 50 meV left. The size correction (after Kumagai and Oba) uses a static permittivity of 7.3.", "The remaining notes are on the crystal's structure and ground state.", "The gap in r²SCAN+rVV10 is typically 20 to 30% too narrow, by our tests."], "caution": "Some of these results are doubtful; see the notes after them.", "structure": {"cell": {"a": 5.857}, "sites": [["Mg", "3c", 0, 0.5, 0.5], ["Zn", "1a", 0, 0, 0], ["Se", "4e", 0.2434, 0.2434, 0.2434]], "relaxed_in": "r²SCAN+rVV10", "starting_structure": "a calculated one from the Alexandria database"}, "values": {"host_band_gap_eV": 3.25, "stable_charges": null, "transition_levels": [{"charges": "0/-1", "above_valence_band_eV": null, "below_conduction_band_eV": null}, {"charges": "-1/-2", "above_valence_band_eV": 1.84, "below_conduction_band_eV": 1.41, "kind": "hole localised at the defect"}], "formation_energy_with_fermi_level_at_valence_band_top_eV": {"+2": 1.29, "0": null, "-1": 3.35, "-2": 5.18}, "formation_energy_with_fermi_level_in_mid_gap_eV": 1.72, "growth_for_these_energies": {"favours_the_defect": "most", "chemical_potentials_from_elements_at_0_K_eV": {"Zn": -1.59}, "in_equilibrium_with": ["the phases into which the crystal would decompose, in its place", "solid MgSe from the Materials Project", "solid ZnSe from the Materials Project", "solid MgSe₂ from the Materials Project"]}, "opposite_growth": {"chemical_potentials_from_elements_at_0_K_eV": {"Zn": 0.0}, "in_equilibrium_with": ["the phases into which the crystal would decompose, in its place", "elemental Zn"], "adds_to_formation_energy_eV": 1.59}, "unpaired_electrons": {"-1": 1, "-2": 0}, "capture_of_a_carrier": {"charge_before": -1, "captures": "electron", "zero_phonon_line_eV": 1.41, "relaxation_energy_eV": 0.52, "mean_phonon_energy_meV": 30, "huang_rhys_factor": 17.6, "classical_barrier_to_nonradiative_capture_eV": 0.38, "emission_peak_if_radiative_eV": 0.89, "emission_width_at_300_K_eV": 0.41}}, "ground_state": {"method": "r²SCAN+rVV10", "program": "our DFT code", "energy_above_hull_meV_per_atom": 31, "magnetic_order": "none"}, "notes_on_the_results": {"notes": ["Aligned by the mean electrostatic potential, HSE06's valence-band top lies 0.34 eV below r²SCAN+rVV10's, and its conduction-band bottom 0.13 eV above r²SCAN+rVV10's, whose gap is 2.78 eV with the supercell's settings. Unless it is said below, a deep level stays put while those edges move, so its depth changes by that edge's shift.", "The level (0/−1) isn't given: a further hole may well be held like the one before it, but this method can't show how deeply. At the level (−1/−2) the hole is localised on a single Se (one with 3 Mg neighbours). Its energy is taken from the orbital that it empties, in the distorted cell with that orbital filled, since r²SCAN would spread it out, and moves with the valence-band top from r²SCAN to HSE06.", "At a charge of −2, its 4 nearest Se (at first 2.47 Å away) move by under 0.05 Å on average. At a charge of +2, one Se atom nearby moves 3.1 Å, into the empty site, and then has 3 Se at 2.58 to 2.61 Å. At a charge of −1 the defect has the localised hole. 77% of its orbital is on one Se. The Se's 3 bonds to Mg, of 2.48 Å, lengthen by 0.10 Å. The Se moves 0.34 Å relative to those neighbours.", "These energies put the crystal 31 meV per atom above its competing phases of other formulas, so it is taken as level with them, which narrows the chemical potentials' range or fixes them.", "At a charge of −1 the defect can capture an electron from the conduction-band bottom, which frees 1.41 eV. The atoms then move, by 4.2 amu^½ Å in mass-weighted distance, and give 0.52 eV to phonons, so the emission peaks at 0.89 eV. Of that relaxation, 0.15 eV is the correction for the cell's size, mostly for the ions' polarisation beyond it. The motion and its forces are only those within the cell. By the forces that set off that motion, the phonons' mean energy is 30 meV, and so the Huang–Rhys factor is 18. That makes the band 0.29 eV wide at half its height in the cold, and 0.41 eV at 300 K. The two states' parabolas cross 0.38 eV up, which is the classical barrier to capture without light. Any error in HSE06's gap passes into these energies. Stiff modes rule the phonons' mean energy, so the Huang–Rhys factor is a lower bound. In our tests in GaN, this method's emission peaks were 0.15 to 0.9 eV too low.", "At a charge of 0 at least one starting structure didn't settle, or rearranged the whole cell, and is left out. At a charge of 0 or above, the vacancy's holes can bond the anions around it in many ways. So further starting structures brought those anions together, or moved one towards the empty site. The most promising new structures, if any, were also relaxed in r²SCAN+rVV10, and count where it finds them clearly lower. A still lower one isn't ruled out.", "These further numbers aren't settled. A state at a charge of 0 isn't counted, since this method can't put a further, loosely held hole on the same footing as the trapped first one. If it is counted, then by r²SCAN+rVV10's own states, at +4, +3, +2, +1, 0, −1 and −2, without the trapped one, (+2/0) lies 0.81 eV above the valence-band top, and (0/−1) lies 0.84 eV above the valence-band top.", "Whether a charge more positive than 0 is stable isn't known, since that turns on an energy that this method can't give.", "These numbers aren't settled, and are only for information. The charges that came out stable are +2, −1 and −2. With the Fermi level at the valence-band top, the formation energy came out at 2.37 eV at a charge of +4, 1.54 eV at +3, 2.58 eV at +1 and 3.10 eV or less at 0. A bound isn't a run's energy, but that of the next charge with a weakly bound carrier added. Counted from the valence-band top, the runs put the level (+2/−1) at 0.68 eV.", "With the Fermi level less than 0.66 eV below the conduction-band bottom its energy is below zero, so it would form until it had pushed the Fermi level back.", "At a charge of +2 it has in effect become Se on Zn's site beside a vacancy of Se. No barrier to that change was calculated, so a plain vacancy may persist, with other levels. Only the nearest neighbours are listed, so longer bonds may be left out. HSE06 often makes so wide a gap too narrow, by a few tenths of an eV or, in the widest, by over 2 eV, so levels may lie further from one edge or both than is given, and one just inside the true gap may be missed. The edges' error also passes into the formation energies of charged states, and of those with a shallow or localised carrier."]}, "run_times": {"this_property": ["Our DFT code, r²SCAN single point, 2 runs (8 atoms): 7 s (54 k-points) and 27 s (256 k-points) on 4 vCPUs.", "Our DFT code, r²SCAN single point with band energies, 3 runs (8 atoms): from 4 s (54 k-points, bands at 2 k-points) to 9 s (54 k-points, bands at 19 k-points) on 4 vCPUs, summing to 21 s.", "Our DFT code, HSE06 single point (8 atoms, 54 k-points): 9 s on 16 vCPUs (AMD EPYC).", "Our DFT code, r²SCAN DFPT Γ-point phonons, permittivity and Born charges with their ground state (8 atoms, 5×5×5 k-mesh, further k-points of its own for the field's response): 71 s on 4 vCPUs (Intel Xeon 6975P-C).", "pydefect, finite-size charge corrections, 46 runs: 2 to 4 s each on 4 vCPUs (AMD EPYC), summing to 1.7 min.", "Its runs, timed or not, include those on the perfect crystal, and any on an element, but not those behind its hull of competing phases."]}}